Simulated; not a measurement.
{"formula": "Ba4N2HI", "space_group": "R-3m", "property": "relaxed structure and formation energy", "method": {"name": "r²SCAN+rVV10", "program": "dft"}, "notes": ["A learned potential took the relaxation's first steps, and DFT finished it. No distortion of lower symmetry was looked for, except any that an order of spins or orbitals brings, so the crystal may be unstable against one.", "The values with spin–orbit coupling rest on a further run, with no atom moved. All the others leave it out.", "The hull is built from a list of measured and predicted phases of these elements, in the same method. Most of those were relaxed by a learned potential and then loosely by DFT, which in a few left the potential's cell as it was.", "A label such as Ba1 counts that element's sites, in the structure's order.", "The formation energy is relative to bcc Ba, N₂ molecules, H₂ molecules and solid I₂.", "Our list of phases has no other structure of this formula, so none was compared.", "The gap in r²SCAN+rVV10 is typically 20 to 30% too narrow, by our tests."], "structure": {"cell": {"a": 4.089, "c": 45.3}, "sites": [["Ba", "6c", 0, 0, 0.1063], ["Ba", "6c", 0, 0, 0.3748], ["N", "6c", 0, 0, 0.2593], ["H", "3a", 0, 0, 0], ["I", "3b", 0, 0, 0.5]], "relaxed_in": "r²SCAN+rVV10", "before_relaxation": {"source": "a calculated one, made by putting other elements into a structure from the Materials Project or the Crystallography Open Database and relaxing it with the learned potential PET-OMat", "space_group": "R-3m", "cell": {"a": 4.158, "c": 45.978}, "sites": [["Ba", "6c", 0, 0, 0.1064], ["Ba", "6c", 0, 0, 0.375], ["N", "6c", 0, 0, 0.2591], ["H", "3a", 0, 0, 0], ["I", "3b", 0, 0, 0.5]]}}, "values": {"formation_energy_eV_per_atom": -1.007, "energy_above_hull_meV_per_atom": 16, "cohesive_energy_eV_per_atom": 3.79, "band_gap_eV": 1.29, "gap_is_direct": false, "least_direct_gap_eV": 1.34, "density_g_per_cm3": 5.36, "volume_Å3_per_atom": 27.33, "magnetic_order": "none", "formation_energy_with_spin_orbit_eV_per_atom": -1.004, "band_gap_with_spin_orbit_eV": 1.28, "least_direct_gap_with_spin_orbit_eV": 1.33, "dimensions_of_bonding": 3, "is_polar": false, "nearest_neighbours_Å": {"Ba–N": 2.78, "Ba–H": 3.02, "Ba–I": 3.61}, "neighbours": {"Ba1": "3 N at 2.78 Å and 3 I at 3.61 Å [BaN₃I₃ octahedron, angles 69 to 97°]", "Ba2": "3 N at 2.78 Å and 3 H at 3.02 Å [BaN₃H₃ octahedron, uneven bonds, angles 85 to 94°]", "N": "6 Ba at 2.78 Å", "H": "6 Ba at 3.02 Å", "I": "6 Ba at 3.61 Å"}, "shortest_distances_of_other_pairs_Å": {"Ba–Ba": 3.77}, "lowest_mixture_of_other_formulas": [{"formula": "Ba2NH", "space_group": "P-3m1", "share_of_atoms": 0.5, "formation_energy_eV_per_atom": -0.735, "structure_is_from": "OQMD"}, {"formula": "Ba2NI", "space_group": "R-3m", "share_of_atoms": 0.5, "formation_energy_eV_per_atom": -1.312, "structure_is_by_analogy": true}], "energy_above_that_mixture_meV_per_atom": 16}, "notes_on_the_results": {"notes": ["Through its 3 N and 3 I, Ba1 shares edges with 12 Ba, and corners with 6 Ba (Ba–N/I–Ba 180°). Through its 3 N and 3 H, Ba2 shares edges with 12 Ba, and corners with 6 Ba (Ba–N/H–Ba 180°).", "The Ba₂NH in the mixture lies 19 meV per atom below a measured form, which is in space group R-3m (COD 4030485).", "No moments survive from a start with parallel spins.", "The band gap is indirect, from the zone-boundary point k = (0.5, 0, 0.5) to the zone-boundary point k = (0, 0.5, 1). At their nearest, the two edges' k-points lie 0.21 Å⁻¹ apart. The least direct gap lies at a point near k = (0, 0.47, 0.5). Here k is in the reciprocal axes of the conventional cell."], "on_the_method": {"known_error": "On compounds with a large volume per atom in our tests, it missed measured formation enthalpies by 0.06 eV per atom and volumes by 1.7% on average. Its competing phases and elements may have used any of our builds. Put on one zero, their energies agreed within 0.13 meV per atom in nine of ten, but about one magnetic run in fifty ended in another state."}}, "run_times": {"relaxation_and_ground_state": ["r²SCAN+rVV10 single point, 2 runs (8 atoms): 3 s (25 k-points) and 5 s (49 k-points, spin-polarised) on 4 vCPUs (AMD EPYC).", "r²SCAN+rVV10 relaxation (8 atoms, 49 k-points, 5 steps): 7 s on 4 vCPUs (AMD EPYC).", "r²SCAN+rVV10 relaxation (8 atoms, 196 k-points, 3 steps): 7 s on 16 vCPUs (Intel Xeon).", "r²SCAN+rVV10 single point with band energies, 3 runs (8 atoms, 49 k-points): from 4 s (bands at 12 k-points) to 6 s (bands at 31 k-points) on 4 vCPUs (AMD EPYC), summing to 16 s.", "r²SCAN+rVV10+SOC single point with band energies (8 atoms, 25 k-points, bands at 9 k-points): 7 s on 4 vCPUs (AMD EPYC).", "Together these used 4.4 vCPU-minutes."]}}